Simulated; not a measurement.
{"formula": "CsLiBeH4", "space_group": "P2_1/m", "property": "refractive index and optical absorption", "method": {"name": "r²SCAN by independent particles, moved to HSE06's gap, without excitons, local fields, phonons or spin–orbit coupling", "program": "dft", "known_error": "In our tests on 54 crystals with direct gaps over 1.2 eV, it missed the refractive index measured below the gap by 3% on average, while Abbe numbers were about a quarter too high, and absorption near the edge was often only half the measured."}, "notes": ["Coordinates of k are in the reciprocal axes of the conventional cell.", "The remaining notes are on the crystal's structure and ground state.", "The gap in r²SCAN is typically 20 to 30% too narrow, by our tests."], "values": {"refractive_index_at_long_wavelengths": 1.64, "electronic_permittivity": 2.69, "refractive_index_at_589_nm": 1.67, "refractive_index_at_589_nm_by_polarisation": {"at 25° from a": 1.66, "along b": 1.67, "at 27° from c": 1.68}, "birefringence_at_long_wavelengths": 0.02, "birefringence_at_589_nm": 0.023, "abbe_number": 31, "onset_of_direct_absorption_at_1_per_μm_eV": 5.55, "onset_above_band_gap_eV": 0.31, "onset_of_direct_absorption_at_10_per_μm_eV": 5.89, "direct_absorption_at_589_nm_per_μm": 0, "efficiency_of_an_ideal_solar_cell_0.5_μm_thick_by_direct_absorption_percent": 0.0}, "structure": {"cell": {"a": 4.71, "b": 5.005, "c": 9.115, "beta": 92.16}, "sites": [["Cs", "2e", 0.2166, 0.25, 0.3185], ["Li", "2e", 0.6557, 0.25, 0.9827], ["Be", "2e", 0.2215, 0.25, 0.8151], ["H", "2e", 0.2418, 0.25, 0.6564], ["H", "2e", 0.929, 0.25, 0.8507], ["H", "4f", 0.3665, 0.0205, 0.8767]], "relaxed_in": "r²SCAN", "starting_structure": "a calculated one from the Alexandria database"}, "ground_state": {"method": "r²SCAN", "program": "dft", "energy_above_hull_meV_per_atom": 3, "magnetic_order": "none"}, "notes_on_the_results": {"notes": ["Every transition is moved up by 0.65 eV, which makes the least direct gap 5.49 eV, as in HSE06. The band gap in HSE06 is 5.24 eV, and without phonons nothing is absorbed between the two.", "The transition across r²SCAN's least direct gap, at the zone-boundary point k = (0.5, 0, −0.5), is forbidden or nearly so: its Kane energy 2|p|²/m is under 0.01 eV. The first transition at that point whose mean Kane energy is 1 eV or more lies 0.34 eV higher.", "Some polarisation reaches 1 per μm at 5.53 eV, and at 5.70 eV all of them do, a spread of 0.18 eV. The first polarisation lies along b and the last at 35° from a, 90° apart.", "Up to 12 eV, the mean ε₂, smoothed by 0.1 eV, has peaks of 2.6 at 6.2 eV and 4.4 at 7.2 eV.", "The onsets share the error of HSE06's gap. In our tests on crystals other than halides to which it gave 4 to 6 eV, HSE06 missed 14 measured band gaps by 0.4 eV on average, nearly always too narrow, and 28 edges of absorption by as much, either way."]}, "run_times": {"this_property": ["HSE06 single point with band energies (14 atoms, 24 k-points, bands at 6 k-points): 7 s on 16 vCPUs (Intel Xeon).", "r²SCAN single point with independent-particle optics (14 atoms, 72 k-points, 63 bands, k·p interpolation between the k-points): 41 s on 4 vCPUs (AMD EPYC).", "r²SCAN single point with independent-particle optics (14 atoms, 72 k-points, 1 k-point for the optics, 29 empty bands): 7 s on 4 vCPUs (AMD EPYC).", "Together these used 5.1 vCPU-minutes."]}}